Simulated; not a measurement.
{"formula": "Cs2CuAuH6", "space_group": "I4/mmm", "property": "band gap", "method": {"name": "HSE06, without phonons or spin–orbit coupling, but for the values that name the coupling", "program": "dft", "known_error": "In our tests on 80 compounds of Cu or Ag, HSE06 missed the measured gap by 0.35 eV on average, and was usually too narrow."}, "notes": ["HSE06's band edges were sought on its k-mesh, at points where the ground state's bands lie at or near their edges, and where its own levels pointed to a narrower gap. So a place that symmetry doesn't fix is usually taken from those bands, and is only rough.", "The change that spin–orbit coupling makes to the gap is from HSE06 made self-consistent with it.", "Coordinates of k are in the reciprocal axes of the conventional cell."], "values": {"band_gap_eV": 3.02, "gap_type": "indirect", "valence_top_at": "near k = (0.43, 0, 0.04)", "conduction_bottom_at": "near k = (0.28, 0.28, 0.5)", "least_direct_gap_eV": 3.19, "least_direct_gap_at": "near k = (0.47, 0, 0.01)", "band_gap_with_spin_orbit_eV": 3.03, "least_direct_gap_with_spin_orbit_eV": 3.22}, "structure": {"cell": {"a": 6.143, "c": 9.498}, "sites": [["Cs", "4d", 0, 0.5, 0.25], ["Cu", "2a", 0, 0, 0], ["Au", "2b", 0, 0, 0.5], ["H", "4e", 0, 0, 0.1617], ["H", "8h", 0.3106, 0.3106, 0]], "relaxed_in": "r²SCAN", "starting_structure": "a calculated one, made by putting other elements into a structure from the Materials Project or the Crystallography Open Database and relaxing it with the learned potential PET-OMat"}, "ground_state": {"method": "r²SCAN", "program": "dft", "energy_above_hull_meV_per_atom": 51, "band_gap_eV": 2.21, "band_gap_with_spin_orbit_eV": 2.21, "magnetic_order": "none"}, "run_times": {"this_property": ["HSE06 single point with band energies, 2 runs (10 atoms): 7 s (75 k-points, bands at 5 k-points) and 7 s (3×3×3 k-mesh, bands at 3 k-points) on 16 vCPUs.", "HSE06+SOC single point with band energies (10 atoms, 3×3×3 k-mesh, bands at 3 k-points): 63 s on 16 vCPUs (Intel Xeon).", "Together these used 21 vCPU-minutes."]}}